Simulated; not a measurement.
{"formula": "Cd(NH3)2F2", "space_group": "C2/m", "property": "band gap", "method": {"name": "HSE06, without phonons or spin–orbit coupling, but for the values that name the coupling", "program": "dft"}, "notes": ["HSE06's band edges were sought on its k-mesh, at points where the ground state's bands lie at or near their edges, and where its own levels pointed to a narrower gap. So a place that symmetry doesn't fix is usually taken from those bands, and is only rough.", "Coordinates of k are in the reciprocal axes of the conventional cell."], "structure": {"cell": {"a": 7.749, "b": 6.972, "c": 3.497, "beta": 97.49}, "sites": [["Cd", "2a", 0, 0, 0], ["N", "4i", 0.2926, 0, 0.0618], ["H", "4i", 0.3333, 0, 0.7976], ["H", "8j", 0.1505, 0.3828, 0.7956], ["F", "4h", 0, 0.2174, 0.5]], "relaxed_in": "r²SCAN+rVV10", "starting_structure": "a guess, made by putting other elements into another crystal's structure, and relaxing or resizing it with learned potentials"}, "values": {"band_gap_eV": 5.3, "gap_type": "indirect", "valence_top_at": "near k = (0.64, 0.01, −0.4)", "conduction_bottom_at": "Γ", "least_direct_gap_eV": 5.58, "least_direct_gap_at": "Γ", "band_gap_with_spin_orbit_eV": 5.29}, "ground_state": {"method": "r²SCAN+rVV10", "program": "dft", "energy_above_hull_meV_per_atom": 0, "band_gap_eV": 4.03, "magnetic_order": "none"}, "notes_on_the_results": {"notes": ["The gap with spin–orbit coupling is HSE06's, less the 0.01 eV that the coupling takes from the gap in r²SCAN on this structure."], "on_the_method": {"known_error": "In our tests on ten ionic halides to which it gave 4 to 6 eV, HSE06 was 1.1 to 2.6 eV narrower than the measured band gap."}}, "run_times": {"this_property": ["HSE06 single point with band energies (11 atoms, 75 k-points, bands at 4 k-points): 11 s on 16 vCPUs (Intel Xeon).", "r²SCAN single point, 2 runs (11 atoms): 6 s (120 k-points) and 19 s (448 k-points) on 4 vCPUs (Intel Xeon).", "r²SCAN single point with band energies, 3 runs (11 atoms, 120 k-points): from 10 s (bands at 15 k-points) to 16 s (bands at 186 k-points) on 4 vCPUs (Intel Xeon), summing to 37 s.", "r²SCAN+SOC single point with band energies (11 atoms, 120 k-points, with a search for the band edges over many further k-points): 9 s on 16 vCPUs (Intel Xeon).", "Together these used 9.5 vCPU-minutes.", "Of these, the runs added for a study of the band edges with spin–orbit coupling (methods run: r²SCAN, r²SCAN+SOC) used 6.5 vCPU-minutes.", "A calculation may also rest on runs that weren't added for it."]}}